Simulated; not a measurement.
{"formula": "SrMgSi2", "space_group": "Pnma", "property": "relaxed structure and formation energy", "method": {"name": "r²SCAN", "program": "dft", "known_error": "On alloys and other crystals with few anions or none in our tests, it missed measured formation enthalpies by 0.05 eV per atom and volumes by 1.5% on average. Its competing phases and elements may have used one too. Put on one zero, their energies agreed within 0.13 meV per atom in nine of ten, but about one magnetic run in fifty ended in another state."}, "notes": ["A learned potential took the relaxation's first steps, and DFT finished it. No distortion of lower symmetry was looked for, except any that an order of spins or orbitals brings, so the crystal may be unstable against one.", "The hull is built from a list of measured and predicted phases of these elements, in the same method. Most of those were relaxed by a learned potential and then loosely by DFT, which in a few left the potential's cell as it was.", "The states at the Fermi level are averaged over about 0.1 eV.", "A label such as Sr1 counts that element's sites, in the structure's order.", "Our list of phases has no other structure of this formula, so none was compared."], "values": {"formation_energy_eV_per_atom": -0.41, "energy_above_hull_meV_per_atom": 0, "cohesive_energy_eV_per_atom": 3.62, "band_gap_eV": 0.0, "states_at_fermi_level_per_eV_per_atom": 0.13, "unenhanced_sommerfeld_coefficient_mJ_per_K2_per_mol_of_atoms": 0.3, "density_g_per_cm3": 3.07, "volume_Å3_per_atom": 22.76, "magnetic_order": "none", "dimensions_of_bonding": 3, "is_polar": false, "nearest_neighbours_Å": {"Si–Si": 2.34, "Mg–Si": 2.71, "Sr–Si": 3.1}, "neighbours": {"Sr1": "9 Si at 3.10 to 3.55 Å and 5 Mg (1 at 3.62, 3 at 3.64 and 1 at 3.72 Å)", "Sr2": "10 Si at 3.24 to 3.42 Å and 4 Mg (1 at 3.38, 2 at 3.62 and 1 at 3.64 Å)", "Mg1": "4 Si (1 at 2.71, 2 at 2.73 and 1 at 2.76 Å), 4 Mg (2 at 3.10 and 2 at 3.22 Å) and 4 Sr (1 at 3.62 and 3 at 3.64 Å)", "Mg2": "5 Si (1 at 2.73, 2 at 2.77 and 2 at 2.80 Å), 2 Mg at 3.22 Å and 5 Sr at 3.38 to 3.72 Å", "Si1": "3 Si (1 at 2.34 and 2 at 2.49 Å) and 6 Sr at 3.10 to 3.55 Å", "Si2": "2 Si at 2.34 and 2.45 Å (121° apart), 3 Mg (1 at 2.71 and 2 at 2.80 Å) and 4 Sr (2 at 3.31 and 2 at 3.35 Å)", "Si3": "2 Si at 2.41 and 2.45 Å (120° apart), 2 Mg at 2.77 Å and 5 Sr (2 at 3.24, 2 at 3.40 and 1 at 3.42 Å)", "Si4": "1 Si at 2.41 Å, 4 Mg (3 at 2.73 and 1 at 2.76 Å) and 4 Sr (2 at 3.34 and 2 at 3.44 Å)"}, "lowest_mixture_of_other_formulas": [{"formula": "Sr2Mg3Si4", "space_group": "C2/m", "share_of_atoms": 0.75, "formation_energy_eV_per_atom": -0.392, "structure_is_by_analogy": true}, {"formula": "SrSi2", "space_group": "P4_132", "share_of_atoms": 0.25, "formation_energy_eV_per_atom": -0.424, "structure_is_from": "the Materials Project"}], "energy_above_that_mixture_meV_per_atom": -10}, "structure": {"cell": {"a": 14.397, "b": 4.439, "c": 11.397}, "sites": [["Sr", "4c", 0.0621, 0.25, 0.2403], ["Sr", "4c", 0.3045, 0.25, 0.478], ["Mg", "4c", 0.0596, 0.25, 0.5583], ["Mg", "4c", 0.3109, 0.25, 0.1817], ["Si", "4c", 0.0317, 0.25, 0.9714], ["Si", "4c", 0.1067, 0.25, 0.7889], ["Si", "4c", 0.2765, 0.25, 0.7759], ["Si", "4c", 0.3679, 0.25, 0.9534]], "relaxed_in": "r²SCAN", "before_relaxation": {"source": "a calculated one from the Materials Project", "space_group": "Pnma", "cell": {"a": 14.377, "b": 4.461, "c": 11.37}, "sites": [["Sr", "4c", 0.062, 0.25, 0.2393], ["Sr", "4c", 0.3052, 0.25, 0.4778], ["Mg", "4c", 0.0595, 0.25, 0.5596], ["Mg", "4c", 0.3106, 0.25, 0.1803], ["Si", "4c", 0.0288, 0.25, 0.9706], ["Si", "4c", 0.107, 0.25, 0.7896], ["Si", "4c", 0.2766, 0.25, 0.7758], ["Si", "4c", 0.3678, 0.25, 0.9531]]}}, "notes_on_the_results": {"notes": ["The formation energy is relative to fcc Sr (ferromagnetic in r²SCAN, unlike the real metal; the moments lower it by about 8 meV per atom), hcp Mg and diamond Si.", "The relaxed crystal is itself among the listed phases, one from the Materials Project, and the Materials Project or the COD lists a sample in its space group.", "No moments survive from a start with parallel spins."]}, "run_times": {"relaxation_and_ground_state": ["The learned potential PET-MAD, first guess at the structure, which DFT may not use (32 atoms): 14 s on 4 vCPUs (AMD EPYC).", "r²SCAN single point, 3 runs (32 atoms): from 22 s (60 k-points, light settings) to 49 s (12 k-points, spin-polarised) on 4 vCPUs, summing to 99 s.", "r²SCAN single point (32 atoms, 144 k-points): 20 s on 16 vCPUs (AMD EPYC).", "r²SCAN relaxation (32 atoms, 60 k-points, 6 steps): 2.4 min on 4 vCPUs (Intel Xeon Platinum 8124M).", "r²SCAN single point with band energies (32 atoms, 72 k-points, bands at 85 k-points): 4.7 min on 4 vCPUs (AMD EPYC 7R43).", "Together these used 41 vCPU-minutes."]}}